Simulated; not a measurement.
{"formula": "Dy3Cu4Sn4", "space_group": "Immm", "property": "orbital make-up of the electronic states", "method": {"name": "r²SCAN, with Löwdin's projections of the states", "program": "our DFT code", "known_error": "In our tests on 61 crystals, our DFT code and VASP agreed within 0.05 eV on a centre and 1 point on a share nine times in ten, but another choice of orbitals often changes a share by 10 to 60% of itself, and typically moves a centre by 0.1 eV, or by 0.3 for an early metal's d and 0.7 for a metal's p."}, "notes": ["Our DFT code projects the states on free atoms' orbitals, made orthogonal by Löwdin's method, and our own script averages over energy, so counts and shares are approximate.", "A shell's centre is the mean energy of the middle 80% of its filled states, over all its element's atoms, and its marks are the means around their 10% and 90% points. Its count includes its share of the bonds, so a formally empty shell has one too.", "Energies are from the Fermi level, and states are counted down to −12 eV, or −17 for Dy 5d, Sn 5s and Sn 5p. A shell may have gaps between its marks, so its centre is a mean and needn't be a level. Weight in a distant band can pull a mark far out, and the centre too.", "Densities of states are of both spins, and are converged to about 5%, except beside narrow peaks and in dips. Those at the Fermi level are averaged over about 0.1 eV, so beside a steep edge they take in its tail.", "The rest of the states lies in shells that aren't named, such as most elements' outer s, or in no orbital, as between the atoms. Most metals' empty p shells aren't projected on, so their neighbours' counts and shares take in part of that weight.", "The d shell of Dy is wide enough to take in part of the neighbours' states, so its weight in the filled states and at the Fermi level can be too high.", "These states are calculated without spin–orbit coupling, which would split Sn 5p.", "The remaining notes are on the crystal's structure and ground state.", "Dy is calculated as trivalent, with its 4f electrons held in the core, so their moment and levels are left out. Its PAW file is pslibrary's, regenerated with an added f projector that was set by agreement with VASP.", "The ground state's values with spin–orbit coupling are our DFT code's without it, plus the changes that VASP finds in r²SCAN, since our DFT code can't add it with our PAW files that hold 4f electrons in the core."], "values": {"filled_shells": {"Dy 5d": {"electrons_per_atom": 2.3, "centre_eV": -2.41, "lower_mark_eV": -7.0, "upper_mark_eV": -0.5}, "Cu 3d": {"electrons_per_atom": 9.7, "centre_eV": -3.18, "lower_mark_eV": -4.0, "upper_mark_eV": -2.2}, "Sn 5s": {"electrons_per_atom": 1.4, "centre_eV": -7.92, "lower_mark_eV": -9.4, "upper_mark_eV": -3.6}, "Sn 5p": {"electrons_per_atom": 3.2, "centre_eV": -2.78, "lower_mark_eV": -5.5, "upper_mark_eV": -0.8}}, "states_at_the_fermi_level_per_eV_per_atom": 0.19, "mean_states_per_eV_per_atom_in_ranges_from_the_fermi_level": {"−1.5 to 0 eV": 0.54, "−0.3 to 0 eV": 0.25, "0 to 0.3 eV": 0.16, "0 to 1.5 eV": 0.27}, "shares_at_the_fermi_level_percent": {"Dy 5d": 48, "Sn 5p": 31, "Cu 3d": 12, "Sn 5s": 2, "the rest": 8}, "states_at_the_fermi_level_per_eV_per_atom_of_its_element": {"Dy 5d": 0.34, "Cu 3d": 0.062, "Sn 5s": 0.011, "Sn 5p": 0.16}}, "structure": {"cell": {"a": 4.441, "b": 6.912, "c": 14.623}, "sites": [["Dy", "2a", 0, 0, 0], ["Dy", "4j", 0.5, 0, 0.3682], ["Cu", "8l", 0, 0.3132, 0.3295], ["Sn", "4h", 0, 0.2026, 0.5], ["Sn", "4i", 0, 0, 0.2164]], "relaxed_in": "r²SCAN", "starting_structure": "a calculated one from the Materials Project"}, "ground_state": {"method": "r²SCAN", "program": "our DFT code", "energy_above_hull_meV_per_atom": 0, "magnetic_order_without_4f_moments": "none"}, "notes_on_the_results": {"notes": ["Within 1.5 eV of the Fermi level the density of states, per eV and atom and averaged over about 0.1 eV, is highest (0.89) at −1.30 eV. Within 1.5 eV of the Fermi level it is lowest (0.15) at +0.20 eV."]}, "run_times": {"this_property": ["Our DFT code, r²SCAN single point with density of states (11 atoms, 9×9×9 k-mesh, 16×16×16 k-mesh for the density of states): 2.5 min on 16 vCPUs (Intel Xeon)."]}}